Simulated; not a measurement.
{"formula": "CH3OSCl", "space_group": "P2_1/c", "property": "refractive index and optical absorption", "method": {"name": "r²SCAN+rVV10 by independent particles, moved to HSE06's gap, without excitons, local fields, phonons or spin–orbit coupling", "program": "dft", "known_error": "In our tests on three crystals of molecules or rare-gas atoms the refractive index was 6 to 9% too high, partly because their relaxed cells are denser than the measured ones."}, "notes": ["Local fields, which are strong in a molecule or a molecular ion, would lower the index most along its bonds, and can halve the birefringence, though they hardly changed a carbonate's.", "The onsets rest on HSE06's gap, which is too narrow in such crystals, and leave out excitons, which lower a real edge and so take back much of that error, or reverse it. In our two tests, that gap lay 0.3 and 0.4 eV above the measured edge of absorption.", "Coordinates of k are in the reciprocal axes of the conventional cell.", "The remaining notes are on the crystal's structure and ground state.", "In a crystal of molecules, the gap in r²SCAN+rVV10 was typically 35 to 45% narrower than by G₀W₀ in our tests."], "structure": {"cell": {"a": 5.188, "b": 8.077, "c": 10.171, "beta": 121.02}, "sites": [["C", "4e", 0.1266, 0.1502, 0.4001], ["H", "4e", 0.0006, 0.7359, 0.0722], ["H", "4e", 0.1772, 0.0356, 0.4649], ["H", "4e", 0.3338, 0.2069, 0.4186], ["O", "4e", 0.1634, 0.7368, 0.8789], ["S", "4e", 0.0857, 0.6025, 0.2997], ["Cl", "4e", 0.4789, 0.5139, 0.3004]], "relaxed_in": "r²SCAN+rVV10", "starting_structure": "a calculated one from the Materials Project"}, "values": {"refractive_index_at_long_wavelengths": 1.79, "electronic_permittivity": 3.21, "refractive_index_at_589_nm": 1.85, "refractive_index_at_589_nm_by_polarisation": {"perpendicular to the ab plane": 1.71, "along b": 1.75, "along a": 2.06}, "birefringence_at_long_wavelengths": 0.273, "birefringence_at_589_nm": 0.351, "abbe_number": 18, "onset_of_direct_absorption_at_1_per_μm_eV": 3.33, "onset_above_band_gap_eV": 0.01, "onset_of_direct_absorption_at_10_per_μm_eV": 3.81, "direct_absorption_at_589_nm_per_μm": 0, "efficiency_of_an_ideal_solar_cell_0.5_μm_thick_by_direct_absorption_percent": 2.0}, "ground_state": {"method": "r²SCAN+rVV10", "program": "dft", "energy_above_hull_meV_per_atom": 264, "magnetic_order": "none"}, "notes_on_the_results": {"notes": ["Every transition is moved up by 0.99 eV, which makes the least direct gap 3.33 eV, as in HSE06. That is also its band gap.", "The transition across r²SCAN+rVV10's least direct gap, at the zone-boundary point k = (0.5, 0, −1), is weak: its Kane energy 2|p|²/m is 0.87 eV, as a mean over polarisations. The first transition at that point whose mean Kane energy is 1 eV or more lies 0.56 eV higher.", "Some polarisation reaches 1 per μm at 3.33 eV, and at 3.92 eV all of them do, a spread of 0.59 eV. The first polarisation lies along a and the last perpendicular to the ab plane, 89° apart.", "Up to 10 eV, the mean ε₂, smoothed by 0.1 eV, has peaks of 1.8 at 4.2 eV, 1.9 at 6.0 eV, 2.3 at 8.7 eV and 3.0 at 9.6 eV."]}, "run_times": {"this_property": ["HSE06 single point with band energies (28 atoms, 36 k-points, bands at 4 k-points): 22 s on 16 vCPUs (Intel Xeon).", "r²SCAN+rVV10 single point with independent-particle optics (28 atoms, 54 k-points, 133 bands, k·p interpolation between the k-points): 27 s on 16 vCPUs (Intel Xeon).", "r²SCAN+rVV10 single point with independent-particle optics (28 atoms, 54 k-points, 1 k-point for the optics, 40 empty bands): 12 s on 16 vCPUs (Intel Xeon).", "Together these used 16 vCPU-minutes."]}}